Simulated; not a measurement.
{"formula": "LaMgCu2Ge2", "space_group": "P-3m1", "property": "Bader charges", "method": {"name": "r²SCAN, with Bader's analysis of the density", "program": "our DFT code", "known_error": "In our tests on over 100 crystals, our DFT code's and VASP's mean charges of an element differed by 0.01 e in the median, and by about 0.3 e at most, in perchlorates, where our DFT code's match a calculation with all the electrons."}, "notes": ["A Bader charge is not an oxidation state: in a salt it's usually smaller, and in an alloy it also counts how the atoms share the space.", "Our own script averages the atoms' charges, and gives any maximum of the density on a bond between two like atoms of a non-metal or metalloid to those atoms.", "Electrons between the atoms, as in an electride, count as an atom's unless the density has a maximum there."], "structure": {"cell": {"a": 4.218, "c": 7.192}, "sites": [["La", "1a", 0, 0, 0], ["Mg", "1b", 0, 0, 0.5], ["Cu", "2d", "1/3", "2/3", 0.3301], ["Ge", "2d", "1/3", "2/3", 0.7236]], "relaxed_in": "r²SCAN", "starting_structure": "a calculated one from the Alexandria database"}, "values": {"mean_charges_e": {"La": 1.48, "Mg": 1.61, "Cu": -0.5, "Ge": -1.05}, "mean_basin_volumes_Å3": {"La": 22.8, "Mg": 5.7, "Cu": 17.2, "Ge": 23.9}}, "ground_state": {"method": "r²SCAN", "program": "our DFT code", "energy_above_hull_meV_per_atom": 12, "magnetic_order": "none"}, "run_times": {"this_property": ["Our DFT code, r²SCAN single point with Bader charges (6 atoms, 972 k-points): 18 s on 4 vCPUs (AMD EPYC)."]}}